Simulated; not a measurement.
{"formula": "ScGaAl2S6", "space_group": "C2/c", "property": "effective masses", "method": {"name": "r²SCAN without spin–orbit coupling or phonons, as the bare bands' conductivity masses, averaged over each edge's carriers at 300 K", "program": "The DFT code and BoltzTraP2 26.3.1", "known_error": "In our tests against HSE06 with spin–orbit coupling, r²SCAN's mean masses were 8% off for the electrons of 12 semiconductors and 13% off for the holes of nine, which were mostly too light."}, "notes": ["A carrier's mass is the harmonic mean over directions.", "The distance to the next band is the least at one k-point, among the states within 0.1 eV of the edge.", "Coordinates of k are in the reciprocal axes of the conventional cell.", "The remaining notes are on the crystal's structure and ground state.", "The gap in r²SCAN is typically 20 to 30% too narrow, by our tests."], "structure": {"cell": {"a": 11.89, "b": 11.09, "c": 6.286, "beta": 101.58}, "sites": [["Sc", "4e", 0, 0.0923, 0.25], ["Ga", "4e", 0, 0.7228, 0.25], ["Al", "8f", 0.1858, 0.4107, 0.2947], ["S", "8f", 0.1177, 0.0922, 0.6374], ["S", "8f", 0.1197, 0.2481, 0.0962], ["S", "8f", 0.1327, 0.4158, 0.6201]], "relaxed_in": "r²SCAN", "starting_structure": "a calculated one from the Alexandria database"}, "values": {"electron_mass_mₑ": 0.81, "electron_masses_by_direction_mₑ": {"at 6° from c": 0.41, "along b": 1.1, "at 6° from the normal to the bc plane": 3.1}, "electron_density_of_states_mass_mₑ": 1.6, "effective_density_of_conduction_states_at_300_K_per_cm3": 5.3e+19, "conduction_bottom_at": "near k = (0.67, 0, −0.33)", "distance_to_the_next_conduction_band_eV": 0.25, "hole_mass_mₑ": 1.4, "hole_masses_by_direction_mₑ": {"at 18° from a": 0.62, "at 18° from the normal to the ab plane": 2.5, "along b": 9.3}, "hole_density_of_states_mass_mₑ": 2.8, "effective_density_of_valence_states_at_300_K_per_cm3": 1.2e+20, "valence_top_at": "zone-boundary point k = (1, 0, 0)", "distance_to_the_next_valence_band_eV": 0.21}, "ground_state": {"method": "r²SCAN", "program": "dft", "energy_above_hull_meV_per_atom": 89, "magnetic_order": "none"}, "run_times": {"this_property": ["r²SCAN single point with band energies, 6 runs (20 atoms, 24 k-points): from 9 s (bands at 46 k-points) to 24 s (bands at 320 k-points) on 16 vCPUs (AMD EPYC), summing to 1.7 min.", "r²SCAN single point with band energies (20 atoms, 24 k-points, bands at 1 k-point): 9 s on 4 vCPUs (AMD EPYC).", "BoltzTraP2, band interpolation and Boltzmann transport (20 atoms, 5 bands, 807 irreducible k-points): 25 s on 4 vCPUs (AMD EPYC).", "Together these used 29 vCPU-minutes."]}}